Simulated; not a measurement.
{"formula": "Ca4IrCu", "space_group": "C2/c", "property": "plasma frequency and Fermi velocity", "method": {"name": "r²SCAN", "program": "The DFT code and BoltzTraP2 26.3.1", "known_error": "In our tests on 28 metals, its plasma frequencies missed the measured ones by 13% in the median and were mostly too high, most of all in the magnets Fe and FeSn, at 1.7 and 2.6 times the measured."}, "notes": ["BoltzTraP2 interpolated the bands from 1268 irreducible k-points. The sums over the Fermi surface are at 300 K, without spin–orbit coupling. The plasma frequency is Drude's, unscreened. All electrons are taken to have one mean free path λ, which isn't calculated. Correlations that make electrons heavier are left out."], "structure": {"cell": {"a": 9.246, "b": 13.509, "c": 6.401, "beta": 123.16}, "sites": [["Ca", "8f", 0.1208, 0.1712, 0.0928], ["Ca", "8f", 0.2064, 0.439, 0.2729], ["Ir", "4e", 0, 0.001, 0.25], ["Cu", "4e", 0, 0.6381, 0.25]], "relaxed_in": "r²SCAN", "starting_structure": "a calculated one from the Alexandria database"}, "values": {"plasma_frequency_eV": 2.62, "rms_fermi_velocity_1e5_m_per_s": 3.71, "resistivity_times_mean_free_path_1e-16_ohm_m2": 28.3, "lowest_plasma_frequency_eV": 2.37, "highest_plasma_frequency_eV": 3.05, "resistivity_times_mean_free_path_along_best_axis_1e-16_ohm_m2": 21.4, "resistivity_times_mean_free_path_along_worst_axis_1e-16_ohm_m2": 35.0}, "ground_state": {"method": "r²SCAN", "program": "dft", "energy_above_hull_meV_per_atom": 39, "magnetic_order": "none"}, "notes_on_the_results": {"notes": ["The plasma frequency is 3.05 eV at 7° from the normal to the ab plane, 2.40 at 7° from a and 2.37 along b, with a root mean square of 2.62. On their own k-mesh, these sums have 0.53 states per eV and atom at the Fermi level.", "The resistivity times λ is 21.4 × 10⁻¹⁶ Ω m² at 14° from the normal to the ab plane, 32.4 at 14° from a and 35.0 along b, with a harmonic mean of 28.3."]}, "run_times": {"this_property": ["r²SCAN single point with band energies, 8 runs (12 atoms, 150 k-points): from 16 s (bands at 186 k-points) to 34 s (bands at 634 k-points) on 16 vCPUs (AMD EPYC), summing to 3.4 min.", "BoltzTraP2, band interpolation and Boltzmann transport, 4 runs (12 atoms, 7 bands): from 2 s (186 irreducible k-points) to 7 s (1,268 irreducible k-points) on 4 vCPUs (Intel Xeon), summing to 15 s.", "Together these used 55 vCPU-minutes."]}}